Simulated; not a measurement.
{"formula": "CaMg(PO4)F", "space_group": "C2/c", "property": "band gap", "method": {"name": "HSE06, without phonons or spin–orbit coupling, but for the values that name the coupling", "program": "dft"}, "values": {"band_gap_eV": 7.69, "gap_type": "direct", "valence_top_at": "Γ", "conduction_bottom_at": "Γ", "least_direct_gap_eV": 7.69, "band_gap_with_spin_orbit_eV": 7.69}, "structure": {"cell": {"a": 6.517, "b": 8.733, "c": 6.918, "beta": 112.48}, "sites": [["Ca", "4e", 0, 0.337, 0.25], ["Mg", "4a", 0, 0, 0], ["P", "4e", 0, 0.679, 0.25], ["O", "8f", 0.1083, 0.2197, 0.6312], ["O", "8f", 0.1707, 0.4279, 0.9097], ["F", "4e", 0, 0.0838, 0.25]], "relaxed_in": "r²SCAN", "starting_structure": "a calculated one from the Materials Project"}, "ground_state": {"method": "r²SCAN", "program": "dft", "energy_above_hull_meV_per_atom": 0, "band_gap_eV": 6.59, "magnetic_order": "none"}, "notes_on_the_results": {"notes": ["Spin–orbit coupling doesn't change the gap in r²SCAN on this structure, and so is taken not to change HSE06's."], "on_the_method": {"known_error": "In our tests on 19 crystals other than halides to which it gave over 6 eV, HSE06 missed the measured gap, mostly an edge of absorption, by 0.65 eV on average, and was usually too narrow."}}, "run_times": {"this_property": ["HSE06 single point with band energies (16 atoms, 30 k-points, bands at 4 k-points): 16 s on 16 vCPUs (AMD EPYC).", "r²SCAN+SOC single point with band energies (16 atoms, 48 k-points, with a search for the band edges over many further k-points): 14 s on 16 vCPUs (AMD EPYC).", "Together these used 8.0 vCPU-minutes.", "Of these, the runs added for a study of the band edges with spin–orbit coupling (methods run: r²SCAN+SOC) used 3.7 vCPU-minutes.", "A calculation may also rest on runs that weren't added for it."]}}